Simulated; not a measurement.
{"formula": "Cs2RbLaCl6", "space_group": "C2/m", "property": "Bader charges", "method": {"name": "r²SCAN+rVV10, with Bader's analysis of the density", "program": "our DFT code", "known_error": "In our tests on over 100 crystals, our DFT code's and VASP's mean charges of an element differed by 0.01 e in the median, and by about 0.3 e at most, in perchlorates, where our DFT code's match a calculation with all the electrons."}, "notes": ["A Bader charge is not an oxidation state: in a salt it's usually smaller, and in an alloy it also counts how the atoms share the space.", "Our own script averages the atoms' charges, and gives any maximum of the density on a bond between two like atoms of a non-metal or metalloid to those atoms.", "The remaining notes are on the crystal's structure and ground state.", "The gap of a halide in r²SCAN+rVV10 is typically 25 to 35% too narrow, by our tests."], "values": {"mean_charges_e": {"Cs": 0.89, "Rb": 0.86, "La": 2.11, "Cl": -0.79}, "mean_basin_volumes_Å3": {"Cs": 41.3, "Rb": 27.5, "La": 20.5, "Cl": 38.4}}, "structure": {"cell": {"a": 13.578, "b": 7.851, "c": 8.383, "beta": 122.95}, "sites": [["Cs", "4i", 0.2411, 0, 0.7345], ["Rb", "2a", 0, 0, 0], ["La", "2d", 0, 0.5, 0.5], ["Cl", "4i", 0.274, 0, 0.1739], ["Cl", "8j", 0.0643, 0.2533, 0.3362]], "relaxed_in": "r²SCAN+rVV10", "starting_structure": "a calculated one from the Alexandria database"}, "ground_state": {"method": "r²SCAN+rVV10", "program": "our DFT code", "energy_above_hull_meV_per_atom": 45, "magnetic_order": "none"}, "notes_on_the_results": {"notes": ["The basins leave out 4% of the cell, where the density is under 0.001 electrons per bohr³."]}, "run_times": {"this_property": ["Our DFT code, r²SCAN+rVV10 single point with Bader charges (10 atoms, 5×5×5 k-mesh): 13 s on 16 vCPUs (Intel Xeon)."]}}